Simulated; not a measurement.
{"reaction": "[Au(C₃H₄N₂)(H₂O)]⁺ ⇌ [Au(C₃H₄N₂)(OH)] + H⁺", "what": "Loss of a proton from Au(I) with 1 × imidazole, at a net charge of +1", "ligand": {"name": "imidazole", "as_a_neutral_molecule": "C₃H₄N₂", "SMILES_without_its_movable_protons,_and_with_its_donors_numbered": "c1c[n-:1]c[n:2]1"}, "about": "An equilibrium in water at 25 °C and infinite dilution, of the sort that decides what wet etches, cleans and polishes dissolve and keep in solution. A complex here has one central atom, and is given in its lowest form found, with whatever number of bound waters that has. Ions and ligands are crossed to fill series, so many of these species would really precipitate, polymerise or react further, or form too slowly to be seen, and none of that is considered.", "series": ["Loss of a proton from M(I) with 1 × imidazole, at a net charge of +1", "Loss of a proton from Au(I) with 1 × L, at a net charge of +1", "Loss of a proton from Au(I) with n × imidazole, at a net charge of +1", "Loss of a proton from Au(I) with 1 × imidazole, at a net charge of q"], "method": {"solvent": "There are two models of the water, both inside a continuum. The fuller one gives each solute 12 explicit outer waters, beyond any that are bound to its centre. The other has no outer waters. The continuum has no hydrogen bonds, and hydrates small or highly charged ions too weakly, so without outer waters a reaction that neutralises charge is often too favourable by many powers of ten.", "structures": "The learned potential OrbMol-v2, with a cheap continuum and corrections from DFT, searched the number of bound waters, the donors, the protons' places, the shape and the conformation. The lowest forms were then relaxed in B3LYP-D4 by PySCF, in C-PCM water with SMD's radii, with def2-SVP on H to F, def2-TZVP on heavier atoms (less the main groups' f functions), and diffuse functions on N, chalcogens and halogens. They were ranked by their free energy in ωB97M-V, the main method, less 8 kJ/mol for each bound water, which is our estimate of its gain from outer waters. The lowest was given outer waters, as were any close second and any likely form with one or two more bound waters, which may last only among outer ones. The lowest of those was then taken, by that method and the potential's vibrations, or by DFT's own where those were in doubt. It's used in every method. The model with no outer waters uses the form from which that cluster was begun, which needn't be its own lowest. Except under its clusters, a species is described below as it is with no outer waters.", "outer_waters": "The learned potential searched about 250 arrangements of the outer waters on that form, and B3LYP-D4 relaxed the whole of the likeliest cluster in which the solute keeps its protons and ligands. Its vibrations are from one-sided differences of DFT's forces, less the potential's estimate of their anharmonic error. A solute X has the chemical potential of X(H₂O)₁₂, less that of (H₂O)₁₂ at a twelfth of the liquid's concentration. One minimum so stands for the liquid's many arrangements. Bound waters may come off as it relaxes, which leaves more than 12 outer ones, and those further ones are subtracted at water's own chemical potential. The solute's conformation isn't searched again among the waters, so it may keep an inner hydrogen bond that they would really open. A free ligand, or an ion with only water's ligands, usually has the mean of two or three independent searches. Any CCSD(T) value with outer waters is ωB97M-V's, plus what CCSD(T) changes in the reaction without them, in which each proton is for this counted as H₃O⁺ less H₂O. There is none if a species has another form among the waters.", "free_energies": "All methods share the terms for nuclear motion: a rigid rotor with B3LYP-D4's unscaled harmonic vibrations, from differences of its forces, with Grimme's free-rotor entropy for modes under about 100 cm⁻¹. Small imaginary wavenumbers, which waters' nearly free turns often give, count as real. The terms include the spin's multiplicity and the symmetry number, which for a complex and its clusters is that of its donors on the nearest ideal polyhedron, halved if it's chiral and its ligand isn't. A linear complex has the whole molecule's, if that is larger. Other forms, conformers and orbital degeneracy aren't counted. Solutes are at 1 mol/L, and water is the pure liquid.", "energies": "Final energies are single points by PySCF, in the def2-TZVPD basis with density fitting, in SMD's continuum of water at 25 °C, with SMD18's radii for Br and I and at least 2 Å for each metal. Elements past Kr have def2's scalar-relativistic core potentials, and there is no other relativity, no spin–orbit coupling and no counterpoise correction. The second continuum is C-PCM, with 1.2 times the van der Waals radii (1.32 Å for H, and at least 2.4 Å for metals) and no surface tensions. The values in a vacuum are on the same structures. There most ions with two or more negative charges don't bind their last electrons, which only the basis holds in. CCSD(T) is a composite estimate of its basis limit in a vacuum, with ωB97M-V's solvation energy added: Hartree–Fock in quadruple zeta, MP2's correlation extrapolated from triple and quadruple zeta (both by PySCF), and Psi4's DLPNO-CCSD(T) less its local MP2 in triple zeta, with its normal cut-offs, but for a tight one on pairs and looser ones on triples. The bases are jun-cc-pV(n+d)Z for H, B to F and Al to Cl, cc-pwCVnZ for the d block, and aug-cc-pwCVnZ less its highest diffuse shell for the heavier p block, with core potentials from Cu on. The d block's outer cores and the heavier p block's d shells are correlated, and other cores are frozen. On 14 small reactions of ours, the local approximation was 0.014 eV (0.6% of their mean size) from canonical CCSD(T) on average, and at most 0.04 eV (3%), and bound every complex a little too weakly.", "water": "With outer waters, a water molecule's chemical potential is the step from (H₂O)₁₂ to (H₂O)₁₃, by the means of about 16 searches of each. Without them, it's that of one molecule in the continuum, at 55.34 mol/L.", "protons": "With outer waters, the proton's chemical potential is calculated, as the step from (H₂O)₁₂ to H⁺(H₂O)₁₂. Without them it isn't calculated: its hydration free energy is −1112.5 kJ/mol, which Tissandier and colleagues derived from measurements (as given by Kelly, Cramer and Truhlar, J. Phys. Chem. B 111, 408).", "properties": "Charges, spins and Wiberg's bond orders are of ωB97M-V's orbitals in SMD, in intrinsic atomic orbitals that are built on the free atoms' Hartree–Fock orbitals. The frontier levels are that calculation's too, where the lowest empty one is often a diffuse state, and the dipole is about the centre of mass.", "tests": "Of 464 species that were searched again with twice the starts, 13 came out over 14 kJ/mol lower with outer waters, which is 2.5 powers of ten in a constant, and 13 as much higher. The largest fall was 25 kJ/mol. Of 925 searches of outer waters on ions that had several, 1 ended over 25 kJ/mol above their middle one, or the lower of two. Such a stray is left out, but wouldn't be noticed in a complex with a ligand, which nearly always has only one. In 189 reactions with no outer waters, ωB97M-V/def2-QZVPPD was 2.9 kJ/mol from the main method on average (4.2% of their free energies' mean size). In 189 reactions with no outer waters, ωB97M-V by Psi4 was 0.9 kJ/mol from the main method on average (1.3% of their free energies' mean size).", "runs": "The runs below include those on rival forms, whose warnings needn't apply to the forms that are used."}, "results": [{"model": "with 12 outer waters", "equation": "[Au(C₃H₄N₂)(H₂O)]⁺ ⇌ [Au(C₃H₄N₂)(OH)] + H⁺", "known_error": "Against 183 pKa values of complexes and oxoacids that were measured, or follow from measured constants, ωB97M-V's values with 12 outer waters were 1.6 powers of ten off on average (26% of their mean size), with a mean error of −0.3. The other methods' average misses were: PBE0-D3(BJ) 2.2, r²SCAN-D4 2.6, CCSD(T) 2.1 (on 81). Between like-charged cases that differ only in the ion or the ligand, the 1548 changes were off by 55% of their measured mean size, and 90% of the 1221 of a power of ten or more had the right sign. Within one oxidation state, the 563 changes were off by 80% of their measured mean size, and 85% of the 362 of a power of ten or more had the right sign. The check of ωB97M-V, whose marks were 2 powers of ten, 50% and 85%, was missed. For the 50 with this case's charges, the mean error was −0.1, with a standard deviation of 2.5. Too few have this ion or this ligand to give an error for those.", "scatter": "Independent searches of one solute's outer waters scatter by about 6 kJ/mol, which here is a standard deviation of about 1.4 in the value.", "pKa": {"ωB97M-V": 4.7, "PBE0-D3(BJ)": 4.0, "r²SCAN-D4": 2.4, "CCSD(T)": 3.7}, "agreement": "The 4 methods agree in sign, and span 2.3, or 49% of ωB97M-V's value. They share the structures and the model of the water, whose errors aren't in that spread."}, {"model": "with no outer waters", "equation": "[Au(C₃H₄N₂)(H₂O)]⁺ ⇌ [Au(C₃H₄N₂)(OH)] + H⁺", "known_error": "Against 184 pKa values of complexes and oxoacids that were measured, or follow from measured constants, ωB97M-V's values with no outer waters were 3.7 powers of ten off on average (61% of their mean size), with a mean error of −1.6. The other methods' average misses were: PBE0-D3(BJ) 3.7, r²SCAN-D4 3.6, LC-ωPBE-D3(BJ) 3.8, CCSD(T) 4.3 (on 98). Between like-charged cases that differ only in the ion or the ligand, the 1583 changes were off by 91% of their measured mean size, and 87% of the 1256 of a power of ten or more had the right sign. Within one oxidation state, the 564 changes were off by 118% of their measured mean size, and 85% of the 363 of a power of ten or more had the right sign. The check of ωB97M-V, whose marks were 2 powers of ten, 50% and 85%, was missed. For the 50 with this case's charges, the mean error was −2.6, with a standard deviation of 3.1. Too few have this ion or this ligand to give an error for those.", "pKa": {"ωB97M-V": 2.8, "PBE0-D3(BJ)": 4.4, "r²SCAN-D4": 2.5, "LC-ωPBE-D3(BJ)": 5.3, "CCSD(T)": 3.5}, "agreement": "The 5 methods agree in sign, and span 2.8, or 100% of ωB97M-V's value. They share the structures and the model of the water, whose errors aren't in that spread.", "in_another_continuum": {"ωB97M-V in C-PCM": 1.7}}], "free_energy's_parts_kJ_per_mol": {"ωB97M-V energy in a vacuum": 1032.9, "ωB97M-V SMD solvation": 151.2, "the protons' cited hydration": -1112.5, "B3LYP-D4 nuclear motion, with spin and symmetry": -55.3, "total with no outer waters": 16.2, "ωB97M-V change to the model with outer waters": 10.6, "total with 12 outer waters": 26.7}, "species": [{"species": "[Au(C₃H₄N₂)(H₂O)]⁺", "spin": "singlet", "coordination_number": 2, "shape": "linear", "opposite_each_other": ["H₂O and ring N of C₃H₄N₂"], "bonds_to_the_centre": [{"donor": "ring N of C₃H₄N₂", "B3LYP-D4_lengths_Å": [2.007], "ωB97M-V_bond_orders": [0.47]}, {"donor": "H₂O", "B3LYP-D4_lengths_Å": [2.089], "ωB97M-V_bond_orders": [0.28]}], "ωB97M-V_charges_e": {"Au": 0.53, "C₃H₄N₂": 0.29, "H₂O": 0.18}, "the_ligands'_movable_protons_are_on": {"ring N": 1}, "most_positive_proton": {"on": "O", "ωB97M-V_charge_e": 0.453, "B3LYP-D4_bond_length_Å": 0.974}, "ωB97M-V_levels_eV": {"highest filled": -9.497, "lowest empty": 0.665}, "ωB97M-V_dipole_D": 2.06, "ωB97M-V_SMD_solvation_energy_kJ_per_mol": -244.1, "CCSD_T1_diagnostic": 0.0128, "B3LYP-D4_zero_point_energy_kJ_per_mol": 260.2, "symmetry_number": 1, "searched": {"relaxations by the learned potential": 176, "constitutions ranked by DFT": 5, "forms that DFT began to relax": 8}, "B3LYP-D4_harmonic_wavenumbers_cm⁻¹": "91 97 108 200 240 271 432 585 621 651 686 760 762 856 896 928 974 1081 1100 1142 1215 1285 1371 1464 1544 1587 1590 3283 3294 3300 3591 3712 3779", "B3LYP-D4_atoms_Å": "Au 0.000 0.000 0.000; C 0.604 3.792 -1.667; C 0.364 2.448 -1.768; N 0.321 1.921 -0.486; C 0.530 2.922 0.370; N 0.704 4.061 -0.320; H 0.711 4.566 -2.423; H 0.221 1.830 -2.650; H 0.559 2.848 1.454; O -0.327 -1.990 0.545; H 0.282 -2.610 0.104; H 0.880 4.974 0.097; H -1.225 -2.301 0.331", "its_clusters_with_outer_waters": [{"hydrogen_bonds_given_to_the_outer_waters": 3, "hydrogen_bonds_taken_from_them": 1, "ωB97M-V_charge_on_them_e": 0.25, "B3LYP-D4_bonds_to_the_centre_Å": {"ring N of C₃H₄N₂": [2.01], "H₂O": [2.064]}, "ωB97M-V_chemical_potential_less_that_with_no_outer_waters_kJ_per_mol": 3.1}], "the_first_cluster's_B3LYP-D4_atoms_Å": "Au 0.000 0.000 0.000; C -0.671 2.919 -2.940; C -0.598 1.611 -2.532; N -0.256 1.600 -1.190; C -0.128 2.871 -0.800; N -0.372 3.686 -1.837; H -0.905 3.358 -3.905; H -0.763 0.696 -3.092; H 0.134 3.210 0.199; O 0.305 -1.602 1.265; H 0.059 -2.487 0.843; H -0.326 4.724 -1.771; H -0.317 -1.543 2.064; O 1.057 3.698 2.316; H 1.190 3.877 3.259; H 1.691 2.968 2.097; O 0.647 -0.669 5.020; H 0.515 0.244 5.318; H 1.339 -0.614 4.319; O -1.391 -4.344 3.024; H -0.719 -4.869 3.485; H -1.088 -4.302 2.086; O 1.666 5.863 0.740; H 1.906 6.594 1.330; H 1.443 5.106 1.339; O 0.504 -5.483 -1.481; H 0.771 -6.342 -1.118; H 1.321 -5.111 -1.850; O 2.800 1.735 1.545; H 2.685 0.875 2.015; H 2.544 1.545 0.628; O -0.056 6.408 -1.301; H -0.858 6.824 -0.951; H 0.530 6.270 -0.513; O -1.285 -1.623 3.336; H -1.329 -2.608 3.413; H -0.685 -1.291 4.049; O -2.946 -2.607 -0.437; H -3.051 -1.909 0.258; H -2.795 -2.117 -1.259; O -0.668 -3.844 0.392; H -0.249 -4.430 -0.283; H -1.500 -3.478 -0.005; O 2.408 -0.683 2.855; H 3.202 -1.231 2.954; H 1.825 -1.169 2.231; O -3.207 -0.702 1.551; H -2.553 -0.950 2.244; H -2.856 0.119 1.171"}, {"species": "[Au(C₃H₄N₂)(OH)]", "spin": "singlet", "coordination_number": 2, "shape": "linear", "opposite_each_other": ["OH and ring N of C₃H₄N₂"], "bonds_to_the_centre": [{"donor": "ring N of C₃H₄N₂", "B3LYP-D4_lengths_Å": [2.03], "ωB97M-V_bond_orders": [0.39]}, {"donor": "OH", "B3LYP-D4_lengths_Å": [2.013], "ωB97M-V_bond_orders": [0.42]}], "ωB97M-V_charges_e": {"Au": 0.46, "C₃H₄N₂": 0.24, "OH": -0.71}, "the_ligands'_movable_protons_are_on": {"ring N": 1}, "most_positive_proton": {"on": "N", "ωB97M-V_charge_e": 0.379, "B3LYP-D4_bond_length_Å": 1.019}, "ωB97M-V_levels_eV": {"highest filled": -9.331, "lowest empty": 1.073}, "ωB97M-V_dipole_D": 14.26, "ωB97M-V_SMD_solvation_energy_kJ_per_mol": -92.9, "CCSD_T1_diagnostic": 0.0143, "B3LYP-D4_zero_point_energy_kJ_per_mol": 225.2, "symmetry_number": 1, "searched": {"relaxations by the learned potential": 176, "constitutions ranked by DFT": 5, "forms that DFT began to relax": 6}, "B3LYP-D4_harmonic_wavenumbers_cm⁻¹": "7 87 109 213 247 261 527 618 654 682 758 817 855 893 929 971 1079 1099 1140 1210 1282 1372 1462 1541 1584 3280 3291 3298 3594 3786", "B3LYP-D4_atoms_Å": "Au 0.000 0.000 0.000; C 0.894 -3.870 -1.409; C 1.035 -2.507 -1.428; N 0.212 -1.968 -0.451; C -0.412 -2.984 0.145; N -0.018 -4.141 -0.415; H 1.354 -4.653 -2.005; H 1.658 -1.883 -2.062; H -1.130 -2.909 0.957; O -0.255 1.956 0.402; H -0.347 -5.066 -0.140; H 0.395 2.202 1.078", "its_clusters_with_outer_waters": [{"hydrogen_bonds_given_to_the_outer_waters": 1, "hydrogen_bonds_taken_from_them": 2, "ωB97M-V_charge_on_them_e": -0.13, "B3LYP-D4_bonds_to_the_centre_Å": {"ring N of C₃H₄N₂": [2.022], "OH": [2.025]}, "ωB97M-V_chemical_potential_less_that_with_no_outer_waters_kJ_per_mol": 6.5}], "the_first_cluster's_B3LYP-D4_atoms_Å": "Au 0.000 0.000 0.000; C 1.991 -2.811 2.431; C 1.901 -1.563 1.868; N 0.705 -1.487 1.174; C 0.089 -2.662 1.322; N 0.841 -3.477 2.075; H 2.763 -3.272 3.041; H 2.597 -0.730 1.907; H -0.871 -2.936 0.894; O -0.840 1.388 -1.212; H 0.584 -4.465 2.234; H -0.228 2.117 -1.390; O -0.227 -3.263 -4.566; H -0.638 -3.147 -3.679; H 0.731 -3.372 -4.388; O 0.114 -5.340 -1.023; H -0.716 -4.960 -1.351; H 0.763 -4.597 -1.089; O -3.291 1.699 -0.212; H -3.346 2.500 0.330; H -2.363 1.696 -0.583; O -3.284 -2.937 -0.013; H -3.275 -2.058 0.436; H -2.627 -2.863 -0.743; O -2.020 -0.188 -3.075; H -1.502 -0.235 -3.910; H -1.541 0.452 -2.487; O -3.267 -0.544 1.378; H -3.285 0.270 0.813; H -2.393 -0.525 1.799; O -0.607 -0.685 -5.435; H -0.410 -1.622 -5.179; H 0.258 -0.250 -5.481; O 1.998 -3.343 -1.280; H 1.697 -2.447 -1.066; H 2.216 -3.322 -2.239; O 2.525 -3.472 -4.011; H 2.972 -4.298 -4.256; H 3.071 -2.768 -4.398; O -2.856 -4.801 1.927; H -2.998 -4.143 1.197; H -3.618 -5.397 1.881; O -0.367 -5.996 1.662; H -1.278 -5.634 1.776; H -0.174 -5.837 0.708; O -1.415 -2.630 -2.085; H -0.601 -2.500 -1.572; H -1.656 -1.717 -2.408"}], "run_times": ["a search by a learned potential (OrbMol-v2, with a cheap continuum), with single points and forces by B3LYP-D4 in C-PCM water in PySCF, 2 runs (15 to 16 atoms): 204 to 229 s each on 8 vCPUs (AMD EPYC).", "relaxation of the likeliest forms by B3LYP-D4 in C-PCM water, in PySCF, 2 runs (15 to 16 atoms): 195 to 349 s each on 8 vCPUs (AMD EPYC, Intel Xeon).", "a search by a learned potential (OrbMol-v2, with a cheap continuum), with single points by B3LYP-D4 in C-PCM water in PySCF (3 atoms): 18 s on 8 vCPUs (AMD EPYC).", "relaxation of the likeliest forms by B3LYP-D4 in C-PCM water, in PySCF (3 atoms): 17 s on 4 vCPUs (AMD EPYC).", "vibrations by B3LYP-D4 in C-PCM water, in PySCF, 3 runs (3 to 13 atoms): 5 to 466 s each on 4 vCPUs (AMD EPYC, Intel Xeon).", "def2-TZVPD single points in PySCF, in four functionals in SMD water, and in ωB97M-V also in C-PCM and a vacuum, 4 runs (3 to 13 atoms): 11 to 247 s each on 4 vCPUs (AMD EPYC, Intel Xeon).", "a search for forms with more bound waters by a learned potential (OrbMol-v2, with a cheap continuum), with single points by B3LYP-D4 in C-PCM water in PySCF, 2 runs (15 to 16 atoms): 34 to 37 s each on 8 vCPUs (AMD EPYC).", "a search of outer waters by a learned potential (OrbMol-v2, with a cheap continuum), 2 runs (48 to 49 atoms): 572 to 737 s each on 32 vCPUs (AMD EPYC, Intel Xeon).", "relaxation with outer waters by B3LYP-D4 in C-PCM water, in PySCF, 2 runs (48 to 49 atoms): 556 to 1,836 s each on 16 vCPUs (AMD EPYC).", "vibrations with outer waters by B3LYP-D4 in C-PCM water, in PySCF, 4 runs (48 to 49 atoms): 1,080 to 1,163 s each on 32 vCPUs (AMD EPYC).", "def2-TZVPD single points in PySCF, in three functionals in SMD water, 2 runs (48 to 49 atoms): 821 to 917 s each on 16 vCPUs (AMD EPYC)."]}